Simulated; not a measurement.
{"film": "amorphous Ga₂O₃", "defect": "one added H", "method": "Plane-wave PAW DFT in VASP 6.6.1, with the potentials In_d, Ga_d_GW, Zn, O and H, at 450 eV, in a periodic amorphous cell of about 72 metal atoms, made self-consistent at the one k-point (¼, ¼, ¼). Each run begins with a rough one in PBEsol, which in a charged cell gives a BRMIX warning, as it starts from neutral atoms. Every run is a single point at a structure that r²SCAN relaxed in our DFT code, in a cell that a learned potential had quenched. A defect's structure is a minimum from a search about one site. It needn't be the lowest there, nor its charge the stable one. The cell has one defect for about 100 O, and a uniform background cancels any charge. Its O are matched to the perfect film's by the least movement, which also names any vacant site, and a distance from the defect is from the nearest of that site and its H. r²SCAN and LAK are meta-GGAs, and HSE06 is a screened hybrid. A quadrupole coupling, as NMR sees it, is C_Q = eQV_zz/h, where V_zz is the largest principal value in size of the electric field gradient at the nucleus, with the atoms at rest and no spin. η is that tensor's asymmetry, from 0 to 1, and near 1 the sign of C_Q means little. Q is 2.85783 for ²H, −25.58 for ¹⁷O, 772 for ¹¹⁵In, 107 for ⁷¹Ga and 122 for ⁶⁷Zn, in mb (Pyykkö, Mol. Phys. 116, 1328, 2018), the last good to 8%. The cores are frozen, so their polarisation is left out. The atoms described are any H, any hydroxyl's O, the nearest metal to any H on metal and, where electrons are trapped, the nearby metal or pair of metals whose spheres gain most s electrons in r²SCAN. Beside an H, those must also match the metals that hold the electrons in our DFT code. If that leaves no O or no metal, the most changed one is added, which is that within 4 Å whose 1s level the defect moves most, up or down. In, Ga and Zn count as bonded to O within 2.65, 2.35 and 2.5 Å, and to H within 2.45, 2.2 and 2.25, and H to O within 1.3.", "film's_making": "The film is modelled by 8 cubic, periodic and stoichiometric cells of 180 atoms, with no surface and no hydrogen of their own. A learned potential cooled each from a melt, at 10 K/ps from 1,900 to 700 K, at no pressure. r²SCAN relaxed the cells to zero pressure, though a cube keeps a shear stress of about 1 GPa, and aged them: it put a vacancy (neutral, and +2) or a proton at each O, or a hydride beside each metal atom, relaxed, undid that and relaxed again, and kept any form that was over 0.04 eV lower with no O–O or metal–metal bond. A wider search can still find lower ones. A sputtered or ALD film isn't made so, and its structure may differ.", "known_errors": "Against PySCF's r²SCAN with all electrons in 11 small molecules, the gradients at In, Ga and Zn were on average 10 to 12% too small with the usual potentials, and 2 to 4% with semicore ones, which free the next s and p shells. With either they were about 4% too small at O, and 3% too large at H. In four cells of amorphous InGaZnO₄, semicore potentials raised In's by 10%, Ga's by 9% and Zn's by 4%. No value here is corrected for that. In five defects' cells with the usual potentials, a cutoff of 600 eV or four k-points moved an element's in r²SCAN by under 1% on average. No larger cell was tried, and no second code has repeated a film.", "lab_check": "Against seven measured couplings of Zn, Ga and O in crystalline oxides and hydroxides, r²SCAN's median miss was 20%, which misses our bar of 15%, LAK's 20% and HSE06's 18%. r²SCAN's were 20 to 26% too small at three Ga, 43% at the one Zn, and up to 17% too large at three O. With semicore potentials, which we tried afterwards, its median miss was 18%. We found none at In or H, or in a film.", "series": "Quadrupole couplings: added H atoms in amorphous Ga₂O₃", "cell": {"name": "cell 6, site 144", "atoms_with_no_defect": "Ga72 O108", "side_Å": 12.91, "film's_density_g/cm³": 5.26}, "charge": "−1", "hydrogen_is": "a hydroxyl", "atoms_within_4_Å_of_the_defect_or_described_below,_by_their_numbers_in_this_cell,_xyz_in_Å": "H 180: 0.00 0.00 0.00; O 79: -0.57 0.33 -0.74; O 164: 1.45 -0.45 0.71; Ga 43: 2.22 1.15 0.39; Ga 47: -1.32 -0.93 -1.96; Ga 8: -1.79 1.69 -1.13; O 72: -0.19 -2.44 -1.41; O 143: 1.11 2.24 1.47; O 144: 1.98 1.79 -1.31; Ga 20: -2.80 -1.34 0.62; O 145: -1.27 1.07 2.71; Ga 22: 1.66 -2.50 -1.12; Ga 45: 1.90 -1.62 2.04; O 163: 2.55 -0.99 -1.79; Ga 64: 0.52 1.35 2.99; O 177: 0.00 -0.42 -3.34; O 128: -2.87 2.05 0.25; O 149: -2.10 -1.55 2.40; O 113: -2.56 0.67 -2.44; O 167: -0.81 3.04 -1.85; O 118: 1.83 -3.12 0.57; O 122: 1.41 -0.24 3.42; Ga 57: 1.82 -0.26 -3.32; Ga 17: 1.09 3.49 -1.45", "about_this_form": ["Its H is bonded as at charge +1, and metals nearby trap the two further electrons. Except in Ga-rich films with no In, such forms nearly always lie over their site's form at +1 in HSE06, even with the Fermi level at the conduction edge."], "nuclei": [{"nucleus": "²H of atom 180", "is": "a hydroxyl's H", "neighbours_(and_how_many_O_each_metal_has)": "nearest O at 0.991 and 1.68 Å; its O has Ga at 1.86 Å (4 O), Ga at 1.91 Å (5 O)", "C_Q_MHz": {"r²SCAN": 0.211, "LAK": 0.209, "HSE06": 0.211}, "η": {"r²SCAN": 0.1, "LAK": 0.1, "HSE06": 0.1}}, {"nucleus": "¹⁷O of atom 79", "is": "a hydroxyl's O", "neighbours_(and_how_many_O_each_metal_has)": "Ga at 1.86 Å (4 O), Ga at 1.91 Å (5 O); H at 0.991 Å", "from_the_defect_Å": 0.99, "in_the_perfect_film": "Ga at 1.86 Å (4 O), Ga at 1.89 Å (5 O), Ga at 1.96 Å (4 O)", "moved_from_there_Å": 1.33, "in_the_perfect_film_in_r²SCAN": {"C_Q_MHz": 5.96, "η": 0.82}, "C_Q_MHz": {"r²SCAN": 7.03, "LAK": 6.89, "HSE06": 7.19}, "η": {"r²SCAN": 0.79, "LAK": 0.85, "HSE06": 0.79}}, {"nucleus": "⁷¹Ga of atom 20", "is": "a metal with a share of the trapped electrons", "neighbours": "O at 1.92, 1.97 and 2.11 Å; nearest metal Ga at 2.85 Å", "from_the_defect_Å": 3.16, "in_the_perfect_film": "O at 1.82, 1.86, 1.87 and 1.88 Å; nearest metal Ga at 3.14 Å", "moved_from_there_Å": 0.23, "s_electrons_gained_in_r²SCAN": 0.27, "in_the_perfect_film_in_r²SCAN": {"C_Q_MHz": 13.4, "η": 0.58}, "C_Q_MHz": {"r²SCAN": -32.7, "LAK": -34.3, "HSE06": -33.8}, "η": {"r²SCAN": 0.6, "LAK": 0.58, "HSE06": 0.6}}], "other_atoms_within_4_Å": {"columns": "the atom (and its neighbours), its distance from the defect in Å, C_Q in MHz in the perfect film in r²SCAN, the same here in r²SCAN, LAK and HSE06, and η here in r²SCAN", "rows": ["O 164 (Ga2) 1.68 -4.63 -4.64 -4.39 -4.84 0.97", "Ga 43 (4 O) 2.53 -19.8 18.2 18.3 19.0 0.98", "Ga 47 (5 O) 2.54 9.1 -14.9 -14.8 -15.2 0.77", "Ga 8 (4 O) 2.70 33.8 18.9 19.0 19.4 0.48", "O 72 (Ga3) 2.82 5.61 5.62 5.23 5.84 0.18", "O 143 (Ga3) 2.90 5.95 5.82 5.37 6.06 0.22", "O 144 (Ga3) 2.98 4.46 5.46 5.19 5.58 0.43", "O 145 (Ga3) 3.18 4.91 4.92 4.50 5.15 0.77", "Ga 22 (4 O) 3.20 -18.9 -16.3 -16.3 -16.6 0.18", "Ga 45 (5 O) 3.22 -21.5 -18.8 -18.9 -19.4 0.59", "O 163 (Ga3) 3.27 6.76 6.06 5.79 6.17 0.12", "Ga 64 (4 O) 3.32 -11.7 -11.6 -11.6 -12.0 0.11", "O 177 (Ga3) 3.36 6.40 6.24 5.85 6.45 0.60", "O 128 (Ga3) 3.54 5.63 5.55 5.16 5.77 0.20", "O 149 (Ga3) 3.55 5.43 5.46 5.10 5.65 0.25", "O 113 (Ga3) 3.60 5.63 6.14 5.82 6.29 0.39", "O 167 (Ga3) 3.65 5.88 5.23 4.89 5.38 0.09", "O 118 (Ga3) 3.66 3.57 3.87 3.64 4.03 0.58", "O 122 (Ga3) 3.71 5.92 5.73 5.34 5.94 0.36", "Ga 57 (4 O) 3.80 16.9 16.3 16.4 16.9 0.43", "Ga 17 (5 O) 3.93 7.5 9.8 9.8 10.2 0.48"]}, "run_times": ["r²SCAN ground state, with core levels and field gradients, in VASP, 2 runs (180 to 181 atoms): 647 to 855 s each on 16 vCPUs (AMD EPYC, Intel Xeon).", "LAK ground state, with core levels and field gradients, in VASP (181 atoms): 499 s on 16 vCPUs (AMD EPYC).", "HSE06 ground state, with core levels and field gradients, in VASP (181 atoms): 2,366 s on 16 vCPUs (Intel Xeon)."]}